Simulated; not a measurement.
{"formula": "Sr2Zn3(PO4)2(TeO3)2", "space_group": "P2_1/c", "property": "effective masses", "method": {"name": "r²SCAN without spin–orbit coupling or phonons, as the bare bands' conductivity masses, averaged over each edge's carriers at 300 K", "program": "The DFT code and BoltzTraP2 26.3.1", "known_error": "We have no test on bands as narrow as its holes', whose masses depend strongly on the functional, and whose real carriers often hop as small polarons, while in our tests the electrons' masses of 12 semiconductors were 8% off HSE06's."}, "notes": ["A carrier's mass is the harmonic mean over directions.", "The distance to the next band is the least at one k-point, among the states within 0.1 eV of the edge.", "Spin–orbit coupling on its heavy atoms can change the masses markedly.", "Values are capped at 50 mₑ. A heavier mass is only rough, and the interpolation's noise can make it far too light.", "Coordinates of k are in the reciprocal axes of the conventional cell.", "The remaining notes are on the crystal's structure and ground state.", "The gap in r²SCAN is typically 20 to 30% too narrow, by our tests."], "values": {"electron_mass_mₑ": 1.5, "electron_masses_by_direction_mₑ": {"along b": 1.0, "along c": 1.6, "along a": 2.8}, "electron_density_of_states_mass_mₑ": 1.6, "effective_density_of_conduction_states_at_300_K_per_cm3": 4.9e+19, "conduction_bottom_at": "zone-boundary point k = (0.5, 0, 0)", "distance_to_the_next_conduction_band_eV": 0.01, "hole_mass_mₑ": 11, "hole_masses_by_direction_mₑ": {"along b": 6.0, "along a": 12, "along c": "over 50"}, "hole_density_of_states_mass_mₑ": 15, "effective_density_of_valence_states_at_300_K_per_cm3": 1.5e+21, "valence_top_at": "near k = (0.11, 0.33, 0.36)", "distance_to_the_next_valence_band_eV": 0.0}, "structure": {"cell": {"a": 5.232, "b": 7.83, "c": 15.321, "beta": 90.85}, "sites": [["Sr", "4e", 0.4998, 0.0487, 0.7984], ["Zn", "2a", 0, 0, 0], ["Zn", "4e", 0.0111, 0.1128, 0.3827], ["P", "4e", 0.0476, 0.2389, 0.1932], ["Te", "4e", 0.4901, 0.2284, 0.5087], ["O", "4e", 0.1147, 0.1097, 0.1216], ["O", "4e", 0.1596, 0.0842, 0.67], ["O", "4e", 0.2035, 0.1844, 0.2767], ["O", "4e", 0.2381, 0.7426, 0.2888], ["O", "4e", 0.2482, 0.7357, 0.5735], ["O", "4e", 0.2921, 0.0486, 0.4595], ["O", "4e", 0.2937, 0.1031, 0.9467]], "relaxed_in": "r²SCAN", "starting_structure": "a measured one from the Crystallography Open Database"}, "ground_state": {"method": "r²SCAN", "program": "dft", "energy_above_hull_meV_per_atom": 0, "magnetic_order": "none"}, "notes_on_the_results": {"notes": ["Holes, whose edge lies at a point near k = (0.11, 0.33, 0.36): 5.99 mₑ along b, 12.2 along a and 51 along c, with a harmonic mean of 11.2. Their density-of-states mass, with all bands and valleys, is 15.1 mₑ. At the edge's own wavevector, the next band lies 0.03 eV lower. Among the states within 0.1 eV of the edge, that vertical distance falls to zero."]}, "run_times": {"this_property": ["r²SCAN single point with band energies, 7 runs (46 atoms, 16 k-points): from 10 s (bands at 1 k-point) to 1.8 min (bands at 320 k-points) on 16 vCPUs (AMD EPYC), summing to 7.1 min.", "BoltzTraP2, band interpolation and Boltzmann transport (46 atoms, 12 bands, 480 irreducible k-points): 12 s on 4 vCPUs (AMD EPYC).", "Together these used 1.9 vCPU-hours."]}}